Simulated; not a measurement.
{"formula": "ScZr2Zn6", "space_group": "P6/mmm", "property": "plasma frequency and Fermi velocity", "method": {"name": "r²SCAN", "program": "The DFT code and BoltzTraP2 26.3.1", "known_error": "In our tests on 28 metals, its plasma frequencies missed the measured ones by 13% in the median and were mostly too high, most of all in the magnets Fe and FeSn, at 1.7 and 2.6 times the measured."}, "notes": ["BoltzTraP2 interpolated the bands from 132 irreducible k-points. The sums over the Fermi surface are at 300 K, without spin–orbit coupling. The plasma frequency is Drude's, unscreened. All electrons are taken to have one mean free path λ, which isn't calculated. Correlations that make electrons heavier are left out."], "values": {"plasma_frequency_eV": 3.98, "rms_fermi_velocity_1e5_m_per_s": 4.41, "resistivity_times_mean_free_path_1e-16_ohm_m2": 14.2, "lowest_plasma_frequency_eV": 3.56, "highest_plasma_frequency_eV": 4.71, "resistivity_times_mean_free_path_along_best_axis_1e-16_ohm_m2": 9.95, "resistivity_times_mean_free_path_along_worst_axis_1e-16_ohm_m2": 18.2}, "structure": {"cell": {"a": 7.429, "c": 3.209}, "sites": [["Sc", "1a", 0, 0, 0], ["Zr", "2c", "1/3", "2/3", 0], ["Zn", "6k", 0.3337, 0, 0.5]], "relaxed_in": "r²SCAN", "starting_structure": "a calculated one from the Alexandria database"}, "ground_state": {"method": "r²SCAN", "program": "dft", "energy_above_hull_meV_per_atom": 17, "magnetic_order": "none"}, "notes_on_the_results": {"notes": ["The plasma frequency is 3.56 eV in the ab plane and 4.71 along c, with a root mean square of 3.98. On their own k-mesh, these sums have 0.53 states per eV and atom at the Fermi level.", "The resistivity times λ is 18.2 × 10⁻¹⁶ Ω m² in the ab plane and 9.95 along c, with a harmonic mean of 14.2."]}, "run_times": {"this_property": ["r²SCAN single point with band energies, 2 runs (9 atoms, 324 k-points): 17 s (bands at 64 k-points) and 22 s (bands at 132 k-points) on 4 vCPUs (AMD EPYC).", "r²SCAN single point with band energies (9 atoms, 324 k-points, bands at 320 k-points): 13 s on 16 vCPUs (AMD EPYC).", "BoltzTraP2, band interpolation and Boltzmann transport, 2 runs (9 atoms, 7 bands): 4 s (64 irreducible k-points) and 5 s (132 irreducible k-points) on 4 vCPUs (AMD EPYC).", "Together these used 6.7 vCPU-minutes."]}}